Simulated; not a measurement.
{"formula": "AuInZrTe3", "space_group": "P2_1/m", "property": "orbital make-up of the electronic states", "method": {"name": "r²SCAN+rVV10, with Löwdin's projections of the states", "program": "our DFT code", "known_error": "In our tests on 61 crystals, our DFT code and VASP agreed within 0.05 eV on a centre and 1 point on a share nine times in ten, but another choice of orbitals often changes a share by 10 to 60% of itself, and typically moves a centre by 0.1 eV, or by 0.3 for an early metal's d and 0.7 for a metal's p."}, "notes": ["Our DFT code projects the states on free atoms' orbitals, made orthogonal by Löwdin's method, and our own script averages over energy, so counts and shares are approximate.", "A shell's centre is the mean energy of the middle 80% of its filled states, over all its element's atoms, and its marks are the means around their 10% and 90% points. Its count includes its share of the bonds, so a formally empty shell has one too.", "The shares of the highest filled and the lowest empty state are means over any states that are degenerate with them. Those within 0.3 eV can differ, since a flatter band nearby can outweigh that state.", "The rest of the states lies in shells that aren't named, such as most elements' outer s, or in no orbital, as between the atoms. Most metals' empty p shells aren't projected on, so their neighbours' counts and shares take in part of that weight.", "These states are calculated without spin–orbit coupling, which would split Au 5d, In 5p and Te 5p.", "The remaining notes are on the crystal's structure and ground state.", "Without spin–orbit coupling, a narrow gap in r²SCAN+rVV10 of a compound of Sb, Te, Hg or Tl can be too wide as well as too narrow."], "structure": {"cell": {"a": 8.551, "b": 4.111, "c": 10.381, "beta": 109.75}, "sites": [["Au", "2e", 0.083, 0.25, 0.1055], ["In", "2e", 0.266, 0.25, 0.7799], ["Zr", "2e", 0.7085, 0.25, 0.6785], ["Te", "2e", 0.0705, 0.25, 0.3634], ["Te", "2e", 0.5556, 0.25, 0.3722], ["Te", "2e", 0.7249, 0.25, 0.957]], "relaxed_in": "r²SCAN+rVV10", "starting_structure": "a calculated one from the Alexandria database"}, "values": {"filled_shells": {"Au 5d": {"electrons_per_atom": 9.6, "centre_eV": -5.05, "lower_mark_eV": -6.2, "upper_mark_eV": -2.9}, "In 5s": {"electrons_per_atom": 1.8, "centre_eV": -4.07, "lower_mark_eV": -6.7, "upper_mark_eV": -1.2}, "In 5p": {"electrons_per_atom": 1.2, "centre_eV": null, "lower_mark_eV": null, "upper_mark_eV": -1.9}, "Zr 4d": {"electrons_per_atom": 2.9, "centre_eV": -3.18, "lower_mark_eV": null, "upper_mark_eV": -1.2}, "Te 5s": {"electrons_per_atom": 1.8, "centre_eV": -11.87, "lower_mark_eV": -12.5, "upper_mark_eV": -8.3}, "Te 5p": {"electrons_per_atom": 4.4, "centre_eV": -3.33, "lower_mark_eV": -5.9, "upper_mark_eV": -1.4}}, "shares_within_0.3_eV_of_the_valence_band_top_percent": {"Te 5p": 48, "Zr 4d": 23, "In 5s": 15, "Au 5d": 5, "In 5p": 3, "Te 5s": 1, "the rest": 4}, "shares_within_0.3_eV_of_the_conduction_band_bottom_percent": {"Zr 4d": 57, "Te 5p": 18, "In 5p": 11, "Au 5d": 2, "In 5s": 2, "Te 5s": 2, "the rest": 9}, "shares_of_the_highest_filled_state_percent": {"Te 5p": 47, "Zr 4d": 28, "In 5s": 13, "Au 5d": 5, "In 5p": 2, "Te 5s": 1, "the rest": 6}, "shares_of_the_lowest_empty_state_percent": {"Zr 4d": 67, "Te 5p": 14, "In 5p": 4, "Te 5s": 3, "Au 5d": 2, "In 5s": 2, "the rest": 9}}, "ground_state": {"method": "r²SCAN+rVV10", "program": "our DFT code", "energy_above_hull_meV_per_atom": 87, "magnetic_order": "none"}, "notes_on_the_results": {"notes": ["Part of In 5p lies far down, among the s bands, which pull its lower mark down to −12.1 eV, and can pull its centre too, which comes out at −5.19 eV, so neither is given as a value.", "Part of Zr 4d lies far down, among the s bands, which pull its lower mark down to −8.0 eV, so that isn't given as a value.", "Energies are from the valence-band top, and states are counted down to −12 eV, or −17 for In 5s, In 5p, Zr 4d, Te 5s and Te 5p. A shell may have gaps between its marks, so its centre is a mean and needn't be a level. Weight in a distant band can pull a mark far out, and the centre too."]}, "run_times": {"this_property": ["Our DFT code, r²SCAN+rVV10 single point with density of states (12 atoms, 84 k-points, 588-point k-mesh for the density of states): 51 s on 16 vCPUs (AMD EPYC)."]}}